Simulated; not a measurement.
{"material": "amorphous Ti₀.₆La₀.₄O₁.₁N₀.₄₇ on GaN", "family": "amorphous insulators on GaN and silicon carbide", "design": {"channel": "GaN", "host": "Ti", "guest": "La", "share": 0.4, "nitrogen": 0.3}, "what": "one periodic stack of amorphous Ti₀.₆La₀.₄O₁.₁N₀.₄₇ and GaN(0001), with two interfaces", "formula": "Ga120La17Ti26H18N143O52", "method": "Quenched from the melt with the learned potential PET-MAD, and partly relaxed in r²SCAN with the channel's inner planes held. The barriers use this stack's line-up, HSE06 edges for the channel, and dielectric-dependent PBE0 edges for the vibrating glass. The channel is two mirrored halves, whose backs are capped with hydrogen and face each other across a gap.", "check_against_measurements": {"summary": "Barriers for holes were compared with 18 photoemission values from three groups, mostly of simple oxides on GaN. A change of insulator within one group's values was 0.63 eV off, against 1.03 eV for predicting no change, but among the metal oxides alone it was hardly better than predicting no change. Barriers for electrons failed the same check (1.6 eV off, no better than no change), and oxynitrides, the interface's own dipole and the other properties are unchecked.", "properties": {"barrier for holes": {"bar": "missed, with an error in a change of 0.63 eV, where 0.5 was allowed and predicting no change gives 1.03", "least_change_taken_as_resolved": "0.65 eV"}}, "failed": {"barrier for electrons": "an error in a change of 1.63 eV, against a bar of 0.50 and 1.60 for predicting no change"}}, "known_limit": "Against 12 measured cases on GaN and SiC, ten of this method's conduction edges were within about 0.8 eV, as often high as low. MgO's was about 3 eV too low, and that of an oxide of Al and Ti 1.5 eV too high. So a change in the barrier for electrons between insulators was no better than predicting none.", "caveats": ["By our own rule, a cell is partly crystallised if its cations' strongest Bragg peak is over half a perfect crystal's. Glassy ones have 0.15 to 0.4 of it, and some lie between.", "The hybrid's gaps of these glasses can miss those of real films by about 2 eV either way. Silica's is 9.9 eV against a measured 8.9 (Afanas'ev and Stesmans, 2000), and MgO's barriers on GaN are 2.3 eV for holes and 0.1 for electrons, against a measured 1.2 and 2.8 (Supardan and colleagues, 2019)."], "against_photoemission": "This very pair wasn't compared. In the check's TiO₂ on GaN, the insulator's conduction edge over the channel's valence edge is 0.53 eV above one group's measured value, and the barrier for holes is 0.34 eV above one group's measured value. Nitrogen moves the valence edge, and this design may miss by another amount.", "quench_ps": 13.8, "partly_crystallised": false, "strongest_bragg_peak_of_the_cations": 0.292, "barriers_ev": {"electrons": 0.526, "holes": 0.045}, "r2scan_gap_at_one_k_point_ev": 1.809, "largest_force_left_ev_angstrom": 0.816, "structure_from_learned_potential": {"lattice_angstrom": [[9.567, 5.524, 0.0], [-9.567, 5.524, 0.0], [0.0, 0.0, 46.616]], "sites_fractional": [["Ga", 0.9975, 0.4983, 0.6026], ["Ga", 0.1585, 0.8289, 0.5983], ["Ga", 0.9942, 0.0028, 0.6035], ["Ga", 0.1652, 0.3333, 0.6024], ["Ga", 0.327, 0.6645, 0.6009], ["Ga", 0.3306, 0.1669, 0.6004], ["Ga", 0.4944, 0.5034, 0.6056], ["Ga", 0.6632, 0.8367, 0.6031], ["Ga", 0.5039, 0.9984, 0.5986], ["Ga", 0.659, 0.3335, 0.6034], ["Ga", 0.8282, 0.6652, 0.5943], ["Ga", 0.8311, 0.1698, 0.6024], ["N", 0.1598, 0.664, 0.5871], ["N", 0.332, 0.9985, 0.588], ["N", 0.1631, 0.1645, 0.5883], ["N", 0.3305, 0.4986, 0.5877], ["N", 0.4966, 0.8291, 0.587], ["N", 0.4957, 0.3375, 0.589], ["N", 0.6623, 0.6682, 0.5892], ["N", 0.8278, 0.0005, 0.5884], ["N", 0.6653, 0.171, 0.588], ["N", 0.8305, 0.4985, 0.5885], ["N", 0.9938, 0.8356, 0.5876], ["N", 0.9979, 0.3334, 0.588], ["Ga", 0.166, 0.6652, 0.5456], ["Ga", 0.334, 0.0006, 0.5456], ["Ga", 0.166, 0.1669, 0.5464], ["Ga", 0.333, 0.4991, 0.5465], ["Ga", 0.4996, 0.8321, 0.5456], ["Ga", 0.4999, 0.3348, 0.5468], ["Ga", 0.6632, 0.6666, 0.546], ["Ga", 0.8324, 0.0001, 0.5466], ["Ga", 0.6676, 0.168, 0.5461], ["Ga", 0.8334, 0.4977, 0.5457], ["Ga", 0.0003, 0.8356, 0.545], ["Ga", 0.0001, 0.3331, 0.5464], ["N", 0.0, 0.5, 0.5324], ["N", 0.1667, 0.8333, 0.5324], ["N", 0.0, 0.0, 0.5324], ["N", 0.1667, 0.3333, 0.5324], ["N", 0.3333, 0.6667, 0.5324], ["N", 0.3333, 0.1667, 0.5324], ["N", 0.5, 0.5, 0.5324], ["N", 0.6667, 0.8333, 0.5324], ["N", 0.5, 0.0, 0.5324], ["N", 0.6667, 0.3333, 0.5324], ["N", 0.8333, 0.6667, 0.5324], ["N", 0.8333, 0.1667, 0.5324], ["Ga", 0.0, 0.5, 0.4905], ["Ga", 0.1667, 0.8333, 0.4905], ["Ga", 0.0, 0.0, 0.4905], ["Ga", 0.1667, 0.3333, 0.4905], ["Ga", 0.3333, 0.6667, 0.4905], ["Ga", 0.3333, 0.1667, 0.4905], ["Ga", 0.5, 0.5, 0.4905], ["Ga", 0.6667, 0.8333, 0.4905], ["Ga", 0.5, 0.0, 0.4905], ["Ga", 0.6667, 0.3333, 0.4905], ["Ga", 0.8333, 0.6667, 0.4905], ["Ga", 0.8333, 0.1667, 0.4905], ["N", 0.1667, 0.6667, 0.4767], ["N", 0.3333, 1.0, 0.4767], ["N", 0.1667, 0.1667, 0.4767], ["N", 0.3333, 0.5, 0.4767], ["N", 0.5, 0.8333, 0.4767], ["N", 0.5, 0.3333, 0.4767], ["N", 0.6667, 0.6667, 0.4767], ["N", 0.8333, 1.0, 0.4767], ["N", 0.6667, 0.1667, 0.4767], ["N", 0.8333, 0.5, 0.4767], ["N", 0.0, 0.8333, 0.4767], ["N", 1.0, 0.3333, 0.4767], ["Ga", 0.1667, 0.6667, 0.4347], ["Ga", 0.3333, 1.0, 0.4347], ["Ga", 0.1667, 0.1667, 0.4347], ["Ga", 0.3333, 0.5, 0.4347], ["Ga", 0.5, 0.8333, 0.4347], ["Ga", 0.5, 0.3333, 0.4347], ["Ga", 0.6667, 0.6667, 0.4347], ["Ga", 0.8333, 1.0, 0.4347], ["Ga", 0.6667, 0.1667, 0.4347], ["Ga", 0.8333, 0.5, 0.4347], ["Ga", 0.0, 0.8333, 0.4347], ["Ga", 1.0, 0.3333, 0.4347], ["N", 0.0, 0.5, 0.421], ["N", 0.1667, 0.8333, 0.421], ["N", 0.0, 0.0, 0.421], ["N", 0.1667, 0.3333, 0.421], ["N", 0.3333, 0.6667, 0.421], ["N", 0.3333, 0.1667, 0.421], ["N", 0.5, 0.5, 0.421], ["N", 0.6667, 0.8333, 0.421], ["N", 0.5, 0.0, 0.421], ["N", 0.6667, 0.3333, 0.421], ["N", 0.8333, 0.6667, 0.421], ["N", 0.8333, 0.1667, 0.421], ["Ga", 0.0, 0.5, 0.379], ["Ga", 0.1667, 0.8333, 0.379], ["Ga", 0.0, 0.0, 0.379], ["Ga", 0.1667, 0.3333, 0.379], ["Ga", 0.3333, 0.6667, 0.379], ["Ga", 0.3333, 0.1667, 0.379], ["Ga", 0.5, 0.5, 0.379], ["Ga", 0.6667, 0.8333, 0.379], ["Ga", 0.5, 0.0, 0.379], ["Ga", 0.6667, 0.3333, 0.379], ["Ga", 0.8333, 0.6667, 0.379], ["Ga", 0.8333, 0.1667, 0.379], ["N", 0.1667, 0.6667, 0.3653], ["N", 0.3333, 1.0, 0.3653], ["N", 0.1667, 0.1667, 0.3653], ["N", 0.3333, 0.5, 0.3653], ["N", 0.5, 0.8333, 0.3653], ["N", 0.5, 0.3333, 0.3653], ["N", 0.6667, 0.6667, 0.3653], ["N", 0.8333, 1.0, 0.3653], ["N", 0.6667, 0.1667, 0.3653], ["N", 0.8333, 0.5, 0.3653], ["N", 0.0, 0.8333, 0.3653], ["N", 1.0, 0.3333, 0.3653], ["H", 0.3333, 1.0, 0.3434], ["H", 0.1667, 0.1667, 0.3434], ["H", 0.3333, 0.5, 0.3434], ["H", 0.5, 0.8333, 0.3434], ["H", 0.6667, 0.6667, 0.3434], ["H", 0.6667, 0.1667, 0.3434], ["H", 0.8333, 0.5, 0.3434], ["H", 0.0, 0.8333, 0.3434], ["H", 1.0, 0.3333, 0.3434], ["Ga", 0.0031, 0.4993, 0.001], ["Ga", 0.1671, 0.829, 0.0045], ["Ga", 0.003, 0.0005, 0.0008], ["Ga", 0.1716, 0.3301, 0.0005], ["Ga", 0.3369, 0.6642, 0.9998], ["Ga", 0.3418, 0.1648, 0.9996], ["Ga", 0.5078, 0.5043, 0.9987], ["Ga", 0.6702, 0.8343, 0.0012], ["Ga", 0.501, 0.9965, 0.0019], ["Ga", 0.6728, 0.3384, 0.0011], ["Ga", 0.8361, 0.6675, 0.0011], ["Ga", 0.8335, 0.1663, 0.9969], ["N", 0.1705, 0.6625, 0.015], ["N", 0.3362, 0.998, 0.0151], ["N", 0.1735, 0.1648, 0.0143], ["N", 0.3378, 0.4984, 0.0133], ["N", 0.5022, 0.8312, 0.0144], ["N", 0.5041, 0.3355, 0.0131], ["N", 0.6709, 0.6685, 0.0146], ["N", 0.8363, 0.0032, 0.0131], ["N", 0.6681, 0.167, 0.0129], ["N", 0.8387, 0.5027, 0.0148], ["N", 0.0011, 0.8333, 0.0145], ["N", 0.0019, 0.3301, 0.0126], ["Ga", 0.1674, 0.6652, 0.0564], ["Ga", 0.3342, 0.0008, 0.0565], ["Ga", 0.1679, 0.1665, 0.0558], ["Ga", 0.3342, 0.4998, 0.0553], ["Ga", 0.4999, 0.8326, 0.0561], ["Ga", 0.5002, 0.3339, 0.0554], ["Ga", 0.6668, 0.6665, 0.056], ["Ga", 0.8338, 0.0011, 0.0554], ["Ga", 0.6676, 0.1669, 0.0554], ["Ga", 0.8342, 0.5007, 0.0563], ["Ga", 0.9994, 0.8334, 0.0563], ["Ga", 1.0, 0.3322, 0.0551], ["N", 0.0, 0.5, 0.0694], ["N", 0.1667, 0.8333, 0.0694], ["N", 0.0, 0.0, 0.0694], ["N", 0.1667, 0.3333, 0.0694], ["N", 0.3333, 0.6667, 0.0694], ["N", 0.3333, 0.1667, 0.0694], ["N", 0.5, 0.5, 0.0694], ["N", 0.6667, 0.8333, 0.0694], ["N", 0.5, 0.0, 0.0694], ["N", 0.6667, 0.3333, 0.0694], ["N", 0.8333, 0.6667, 0.0694], ["N", 0.8333, 0.1667, 0.0694], ["Ga", 0.0, 0.5, 0.1114], ["Ga", 0.1667, 0.8333, 0.1114], ["Ga", 0.0, 0.0, 0.1114], ["Ga", 0.1667, 0.3333, 0.1114], ["Ga", 0.3333, 0.6667, 0.1114], ["Ga", 0.3333, 0.1667, 0.1114], ["Ga", 0.5, 0.5, 0.1114], ["Ga", 0.6667, 0.8333, 0.1114], ["Ga", 0.5, 0.0, 0.1114], ["Ga", 0.6667, 0.3333, 0.1114], ["Ga", 0.8333, 0.6667, 0.1114], ["Ga", 0.8333, 0.1667, 0.1114], ["N", 0.1667, 0.6667, 0.1252], ["N", 0.3333, 1.0, 0.1252], ["N", 0.1667, 0.1667, 0.1252], ["N", 0.3333, 0.5, 0.1252], ["N", 0.5, 0.8333, 0.1252], ["N", 0.5, 0.3333, 0.1252], ["N", 0.6667, 0.6667, 0.1252], ["N", 0.8333, 1.0, 0.1252], ["N", 0.6667, 0.1667, 0.1252], ["N", 0.8333, 0.5, 0.1252], ["N", 0.0, 0.8333, 0.1252], ["N", 1.0, 0.3333, 0.1252], ["Ga", 0.1667, 0.6667, 0.1671], ["Ga", 0.3333, 1.0, 0.1671], ["Ga", 0.1667, 0.1667, 0.1671], ["Ga", 0.3333, 0.5, 0.1671], ["Ga", 0.5, 0.8333, 0.1671], ["Ga", 0.5, 0.3333, 0.1671], ["Ga", 0.6667, 0.6667, 0.1671], ["Ga", 0.8333, 1.0, 0.1671], ["Ga", 0.6667, 0.1667, 0.1671], ["Ga", 0.8333, 0.5, 0.1671], ["Ga", 0.0, 0.8333, 0.1671], ["Ga", 1.0, 0.3333, 0.1671], ["N", 0.0, 0.5, 0.1809], ["N", 0.1667, 0.8333, 0.1809], ["N", 0.0, 0.0, 0.1809], ["N", 0.1667, 0.3333, 0.1809], ["N", 0.3333, 0.6667, 0.1809], ["N", 0.3333, 0.1667, 0.1809], ["N", 0.5, 0.5, 0.1809], ["N", 0.6667, 0.8333, 0.1809], ["N", 0.5, 0.0, 0.1809], ["N", 0.6667, 0.3333, 0.1809], ["N", 0.8333, 0.6667, 0.1809], ["N", 0.8333, 0.1667, 0.1809], ["Ga", 0.0, 0.5, 0.2229], ["Ga", 0.1667, 0.8333, 0.2229], ["Ga", 0.0, 0.0, 0.2229], ["Ga", 0.1667, 0.3333, 0.2229], ["Ga", 0.3333, 0.6667, 0.2229], ["Ga", 0.3333, 0.1667, 0.2229], ["Ga", 0.5, 0.5, 0.2229], ["Ga", 0.6667, 0.8333, 0.2229], ["Ga", 0.5, 0.0, 0.2229], ["Ga", 0.6667, 0.3333, 0.2229], ["Ga", 0.8333, 0.6667, 0.2229], ["Ga", 0.8333, 0.1667, 0.2229], ["N", 0.1667, 0.6667, 0.2366], ["N", 0.3333, 1.0, 0.2366], ["N", 0.1667, 0.1667, 0.2366], ["N", 0.3333, 0.5, 0.2366], ["N", 0.5, 0.8333, 0.2366], ["N", 0.5, 0.3333, 0.2366], ["N", 0.6667, 0.6667, 0.2366], ["N", 0.8333, 1.0, 0.2366], ["N", 0.6667, 0.1667, 0.2366], ["N", 0.8333, 0.5, 0.2366], ["N", 0.0, 0.8333, 0.2366], ["N", 1.0, 0.3333, 0.2366], ["H", 0.3333, 1.0, 0.2585], ["H", 0.1667, 0.1667, 0.2585], ["H", 0.3333, 0.5, 0.2585], ["H", 0.5, 0.8333, 0.2585], ["H", 0.6667, 0.6667, 0.2585], ["H", 0.6667, 0.1667, 0.2585], ["H", 0.8333, 0.5, 0.2585], ["H", 0.0, 0.8333, 0.2585], ["H", 1.0, 0.3333, 0.2585], ["O", 0.6074, 0.968, 0.9067], ["La", 0.7914, 0.3304, 0.6731], ["Ti", 0.1639, 0.4079, 0.7182], ["La", 0.5723, 0.931, 0.7774], ["N", 0.6325, 0.8112, 0.8586], ["O", 0.1671, 0.5435, 0.7399], ["O", 0.0862, 0.9436, 0.7316], ["O", 0.3009, 0.3588, 0.7342], ["O", 0.8739, 0.7275, 0.7676], ["O", 0.4459, 0.4116, 0.8791], ["Ti", 0.1558, 0.4854, 0.6588], ["Ti", 0.1746, 0.6352, 0.9377], ["Ti", 0.071, 0.85, 0.8334], ["N", 0.3286, 0.8249, 0.9174], ["N", 0.0256, 0.6738, 0.8203], ["N", 0.3479, 0.1389, 0.9586], ["O", 0.9015, 0.4827, 0.7764], ["O", 0.5761, 0.0992, 0.6907], ["O", 0.8254, 0.1737, 0.642], ["La", 0.9468, 0.9596, 0.7797], ["N", 0.2306, 0.4142, 0.7939], ["O", 0.7797, 0.916, 0.7439], ["O", 0.2247, 0.1612, 0.7737], ["O", 0.8461, 0.3797, 0.9121], ["O", 0.0035, 0.5114, 0.9611], ["La", 0.046, 0.582, 0.8726], ["O", 0.3377, 0.1424, 0.6411], ["O", 0.6345, 0.8385, 0.6428], ["N", 0.3071, 0.5368, 0.6924], ["N", 0.5195, 0.816, 0.6939], ["N", 0.9789, 0.0124, 0.6436], ["La", 0.3024, 0.4587, 0.8414], ["O", 0.4953, 0.9846, 0.639], ["O", 0.537, 0.5337, 0.9597], ["N", 0.0676, 0.8147, 0.8731], ["Ti", 0.2075, 0.1344, 0.7289], ["O", 0.1941, 0.2271, 0.9112], ["N", 0.9213, 0.8949, 0.8327], ["La", 0.6389, 0.3035, 0.7529], ["O", 0.4426, 0.0771, 0.7809], ["O", 0.5446, 0.7074, 0.9157], ["N", 0.7244, 0.5225, 0.8436], ["O", 0.0216, 0.2114, 0.7427], ["Ti", 0.3118, 0.0805, 0.8003], ["O", 0.0195, 0.0156, 0.9614], ["Ti", 0.3283, 0.3574, 0.7736], ["La", 0.3037, 0.1542, 0.8753], ["La", 0.6316, 0.1789, 0.9299], ["O", 0.9983, 0.4906, 0.6427], ["O", 0.0087, 0.6628, 0.9193], ["La", 0.3781, 0.3319, 0.6733], ["O", 0.8289, 0.6675, 0.9609], ["N", 0.1381, 0.1512, 0.6922], ["O", 0.139, 0.9179, 0.7922], ["O", 0.484, 0.9744, 0.9612], ["O", 0.8971, 0.1343, 0.8143], ["O", 0.8177, 0.1724, 0.9575], ["Ti", 0.3327, 0.9769, 0.6491], ["O", 0.3627, 0.858, 0.7377], ["Ti", 0.7039, 0.746, 0.8313], ["N", 0.7366, 0.1478, 0.7523], ["Ti", 0.9578, 0.0798, 0.8459], ["Ti", 0.7018, 0.7056, 0.9394], ["N", 0.1594, 0.5061, 0.9116], ["Ti", 0.2994, 0.944, 0.9437], ["Ti", 0.3815, 0.7055, 0.7213], ["N", 0.4934, 0.531, 0.6458], ["O", 0.2795, 0.9943, 0.8375], ["O", 0.669, 0.3304, 0.8053], ["O", 0.1716, 0.8097, 0.9648], ["N", 0.3393, 0.6608, 0.9587], ["Ti", 0.8612, 0.5055, 0.8153], ["La", 0.426, 0.8554, 0.8643], ["O", 0.3901, 0.2693, 0.8206], ["Ti", 0.5656, 0.4198, 0.8154], ["La", 0.9904, 0.3287, 0.7826], ["Ti", 0.1848, 0.1375, 0.9457], ["O", 0.2734, 0.9315, 0.686], ["O", 0.0251, 0.365, 0.6906], ["La", 0.9889, 0.2639, 0.9229], ["O", 0.4772, 0.6905, 0.7499], ["N", 0.1557, 0.3292, 0.6433], ["La", 0.3634, 0.4739, 0.9264], ["O", 0.6604, 0.3511, 0.6421], ["O", 0.7073, 0.3688, 0.9618], ["Ti", 0.4164, 0.0154, 0.7126], ["N", 0.3066, 0.6511, 0.641], ["O", 0.5354, 0.442, 0.7751], ["N", 0.57, 0.2445, 0.8813], ["N", 0.8333, 0.8286, 0.9108], ["Ti", 0.4608, 0.6701, 0.6607], ["O", 0.1435, 0.2019, 0.8507], ["O", 0.707, 0.4824, 0.7204], ["Ti", 0.6418, 0.9725, 0.671], ["Ti", 0.8426, 0.5071, 0.9383], ["Ti", 0.8359, 0.0893, 0.7293], ["La", 0.0711, 0.7182, 0.7637], ["Ti", 0.006, 0.8249, 0.9081], ["O", 0.6641, 0.8282, 0.9613], ["Ti", 0.4835, 0.8159, 0.9376], ["O", 0.9205, 0.3985, 0.8344], ["O", 0.156, 0.8492, 0.6379], ["O", 0.7079, 0.5295, 0.914], ["Ti", 0.73, 0.9063, 0.8911], ["Ti", 0.9935, 0.1621, 0.6633], ["O", 0.6948, 0.8189, 0.7973], ["La", 0.038, 0.9115, 0.6791], ["O", 0.2645, 0.6396, 0.8539], ["O", 0.5301, 0.5675, 0.8231], ["N", 0.8614, 0.0942, 0.8778], ["O", 0.1802, 0.9855, 0.9191], ["La", 0.6704, 0.6488, 0.7435], ["N", 0.8158, 0.0621, 0.6895], ["O", 0.5573, 0.9903, 0.8257], ["La", 0.7143, 0.1881, 0.8464], ["N", 0.3908, 0.1603, 0.723], ["O", 0.1832, 0.3077, 0.9611], ["Ti", 0.6244, 0.434, 0.8799]]}, "structure_after_r2scan": {"lattice_angstrom": [[9.567, 5.524, 0.0], [-9.567, 5.524, 0.0], [0.0, 0.0, 46.616]], "sites_fractional": [["Ga", 0.0002, 0.5004, 0.6024], ["Ga", 0.1685, 0.8358, 0.6016], ["Ga", 0.9985, 0.0057, 0.6051], ["Ga", 0.1662, 0.334, 0.6015], ["Ga", 0.3302, 0.6652, 0.6009], ["Ga", 0.335, 0.1679, 0.6021], ["Ga", 0.4966, 0.5041, 0.6056], ["Ga", 0.6648, 0.8371, 0.6032], ["Ga", 0.5038, 0.9987, 0.5976], ["Ga", 0.661, 0.3357, 0.604], ["Ga", 0.8318, 0.6676, 0.5951], ["Ga", 0.8337, 0.1714, 0.6014], ["N", 0.1634, 0.6686, 0.5878], ["N", 0.335, 0.0021, 0.5874], ["N", 0.1672, 0.1653, 0.5888], ["N", 0.333, 0.4995, 0.5874], ["N", 0.4991, 0.8295, 0.5866], ["N", 0.4978, 0.3383, 0.5891], ["N", 0.6654, 0.6698, 0.589], ["N", 0.8318, 0.0013, 0.5888], ["N", 0.6667, 0.1727, 0.5878], ["N", 0.8322, 0.5, 0.5886], ["N", 0.0, 0.8375, 0.5893], ["N", 0.9997, 0.3361, 0.5871], ["Ga", 0.1664, 0.6666, 0.5463], ["Ga", 0.3335, 0.001, 0.5458], ["Ga", 0.1669, 0.1668, 0.5469], ["Ga", 0.3334, 0.4994, 0.5464], ["Ga", 0.4998, 0.8319, 0.5455], ["Ga", 0.4996, 0.3345, 0.5472], ["Ga", 0.6637, 0.6667, 0.5462], ["Ga", 0.8332, 0.0001, 0.5469], ["Ga", 0.6677, 0.1685, 0.5462], ["Ga", 0.8333, 0.4979, 0.546], ["Ga", 0.0018, 0.8362, 0.5462], ["Ga", 0.0004, 0.3337, 0.5461], ["N", 0.0, 0.5, 0.5324], ["N", 0.1667, 0.8333, 0.5324], ["N", 0.0, 0.0, 0.5324], ["N", 0.1667, 0.3333, 0.5324], ["N", 0.3333, 0.6667, 0.5324], ["N", 0.3333, 0.1667, 0.5324], ["N", 0.5, 0.5, 0.5324], ["N", 0.6667, 0.8333, 0.5324], ["N", 0.5, 0.0, 0.5324], ["N", 0.6667, 0.3333, 0.5324], ["N", 0.8333, 0.6667, 0.5324], ["N", 0.8333, 0.1667, 0.5324], ["Ga", 0.0, 0.5, 0.4905], ["Ga", 0.1667, 0.8333, 0.4905], ["Ga", 0.0, 0.0, 0.4905], ["Ga", 0.1667, 0.3333, 0.4905], ["Ga", 0.3333, 0.6667, 0.4905], ["Ga", 0.3333, 0.1667, 0.4905], ["Ga", 0.5, 0.5, 0.4905], ["Ga", 0.6667, 0.8333, 0.4905], ["Ga", 0.5, 0.0, 0.4905], ["Ga", 0.6667, 0.3333, 0.4905], ["Ga", 0.8333, 0.6667, 0.4905], ["Ga", 0.8333, 0.1667, 0.4905], ["N", 0.1667, 0.6667, 0.4767], ["N", 0.3333, 1.0, 0.4767], ["N", 0.1667, 0.1667, 0.4767], ["N", 0.3333, 0.5, 0.4767], ["N", 0.5, 0.8333, 0.4767], ["N", 0.5, 0.3333, 0.4767], ["N", 0.6667, 0.6667, 0.4767], ["N", 0.8333, 1.0, 0.4767], ["N", 0.6667, 0.1667, 0.4767], ["N", 0.8333, 0.5, 0.4767], ["N", 0.0, 0.8333, 0.4767], ["N", 1.0, 0.3333, 0.4767], ["Ga", 0.1667, 0.6667, 0.4347], ["Ga", 0.3333, 1.0, 0.4347], ["Ga", 0.1667, 0.1667, 0.4347], ["Ga", 0.3333, 0.5, 0.4347], ["Ga", 0.5, 0.8333, 0.4347], ["Ga", 0.5, 0.3333, 0.4347], ["Ga", 0.6667, 0.6667, 0.4347], ["Ga", 0.8333, 1.0, 0.4347], ["Ga", 0.6667, 0.1667, 0.4347], ["Ga", 0.8333, 0.5, 0.4347], ["Ga", 0.0, 0.8333, 0.4347], ["Ga", 1.0, 0.3333, 0.4347], ["N", 0.0, 0.5, 0.421], ["N", 0.1667, 0.8333, 0.421], ["N", 0.0, 0.0, 0.421], ["N", 0.1667, 0.3333, 0.421], ["N", 0.3333, 0.6667, 0.421], ["N", 0.3333, 0.1667, 0.421], ["N", 0.5, 0.5, 0.421], ["N", 0.6667, 0.8333, 0.421], ["N", 0.5, 0.0, 0.421], ["N", 0.6667, 0.3333, 0.421], ["N", 0.8333, 0.6667, 0.421], ["N", 0.8333, 0.1667, 0.421], ["Ga", 0.0, 0.5, 0.379], ["Ga", 0.1667, 0.8333, 0.379], ["Ga", 0.0, 0.0, 0.379], ["Ga", 0.1667, 0.3333, 0.379], ["Ga", 0.3333, 0.6667, 0.379], ["Ga", 0.3333, 0.1667, 0.379], ["Ga", 0.5, 0.5, 0.379], ["Ga", 0.6667, 0.8333, 0.379], ["Ga", 0.5, 0.0, 0.379], ["Ga", 0.6667, 0.3333, 0.379], ["Ga", 0.8333, 0.6667, 0.379], ["Ga", 0.8333, 0.1667, 0.379], ["N", 0.1667, 0.6667, 0.3653], ["N", 0.3333, 1.0, 0.3653], ["N", 0.1667, 0.1667, 0.3653], ["N", 0.3333, 0.5, 0.3653], ["N", 0.5, 0.8333, 0.3653], ["N", 0.5, 0.3333, 0.3653], ["N", 0.6667, 0.6667, 0.3653], ["N", 0.8333, 1.0, 0.3653], ["N", 0.6667, 0.1667, 0.3653], ["N", 0.8333, 0.5, 0.3653], ["N", 0.0, 0.8333, 0.3653], ["N", 1.0, 0.3333, 0.3653], ["H", 0.3333, 1.0, 0.3434], ["H", 0.1667, 0.1667, 0.3434], ["H", 0.3333, 0.5, 0.3434], ["H", 0.5, 0.8333, 0.3434], ["H", 0.6667, 0.6667, 0.3434], ["H", 0.6667, 0.1667, 0.3434], ["H", 0.8333, 0.5, 0.3434], ["H", 0.0, 0.8333, 0.3434], ["H", 1.0, 0.3333, 0.3434], ["Ga", 0.0022, 0.4992, 0.0001], ["Ga", 0.166, 0.8282, 0.004], ["Ga", 0.0016, 0.9995, 0.001], ["Ga", 0.1704, 0.3295, 0.0005], ["Ga", 0.3351, 0.6627, 0.9993], ["Ga", 0.3409, 0.1642, 0.9995], ["Ga", 0.507, 0.5037, 0.999], ["Ga", 0.6686, 0.8333, 0.0006], ["Ga", 0.4991, 0.9947, 0.002], ["Ga", 0.6726, 0.3389, 0.0011], ["Ga", 0.8354, 0.6679, 0.0003], ["Ga", 0.8333, 0.1661, 0.9972], ["N", 0.1692, 0.6618, 0.0147], ["N", 0.3347, 0.9967, 0.0151], ["N", 0.1723, 0.1642, 0.0143], ["N", 0.3369, 0.4978, 0.0134], ["N", 0.5009, 0.8297, 0.0143], ["N", 0.5037, 0.3349, 0.0133], ["N", 0.6708, 0.6687, 0.0144], ["N", 0.8347, 0.002, 0.0132], ["N", 0.6669, 0.1664, 0.0129], ["N", 0.839, 0.5038, 0.0144], ["N", 0.0004, 0.8326, 0.0144], ["N", 0.0014, 0.3308, 0.0126], ["Ga", 0.1672, 0.6651, 0.0561], ["Ga", 0.3339, 0.0005, 0.0564], ["Ga", 0.1678, 0.1665, 0.0557], ["Ga", 0.3341, 0.4998, 0.0552], ["Ga", 0.4998, 0.8323, 0.0559], ["Ga", 0.5001, 0.3338, 0.0553], ["Ga", 0.667, 0.6668, 0.0557], ["Ga", 0.8333, 0.0008, 0.0552], ["Ga", 0.6673, 0.1668, 0.0553], ["Ga", 0.8345, 0.5011, 0.0559], ["Ga", 0.9992, 0.8332, 0.0561], ["Ga", 1.0, 0.3327, 0.055], ["N", 0.0, 0.5, 0.0694], ["N", 0.1667, 0.8333, 0.0694], ["N", 0.0, 0.0, 0.0694], ["N", 0.1667, 0.3333, 0.0694], ["N", 0.3333, 0.6667, 0.0694], ["N", 0.3333, 0.1667, 0.0694], ["N", 0.5, 0.5, 0.0694], ["N", 0.6667, 0.8333, 0.0694], ["N", 0.5, 0.0, 0.0694], ["N", 0.6667, 0.3333, 0.0694], ["N", 0.8333, 0.6667, 0.0694], ["N", 0.8333, 0.1667, 0.0694], ["Ga", 0.0, 0.5, 0.1114], ["Ga", 0.1667, 0.8333, 0.1114], ["Ga", 0.0, 0.0, 0.1114], ["Ga", 0.1667, 0.3333, 0.1114], ["Ga", 0.3333, 0.6667, 0.1114], ["Ga", 0.3333, 0.1667, 0.1114], ["Ga", 0.5, 0.5, 0.1114], ["Ga", 0.6667, 0.8333, 0.1114], ["Ga", 0.5, 0.0, 0.1114], ["Ga", 0.6667, 0.3333, 0.1114], ["Ga", 0.8333, 0.6667, 0.1114], ["Ga", 0.8333, 0.1667, 0.1114], ["N", 0.1667, 0.6667, 0.1252], ["N", 0.3333, 1.0, 0.1252], ["N", 0.1667, 0.1667, 0.1252], ["N", 0.3333, 0.5, 0.1252], ["N", 0.5, 0.8333, 0.1252], ["N", 0.5, 0.3333, 0.1252], ["N", 0.6667, 0.6667, 0.1252], ["N", 0.8333, 1.0, 0.1252], ["N", 0.6667, 0.1667, 0.1252], ["N", 0.8333, 0.5, 0.1252], ["N", 0.0, 0.8333, 0.1252], ["N", 1.0, 0.3333, 0.1252], ["Ga", 0.1667, 0.6667, 0.1671], ["Ga", 0.3333, 1.0, 0.1671], ["Ga", 0.1667, 0.1667, 0.1671], ["Ga", 0.3333, 0.5, 0.1671], ["Ga", 0.5, 0.8333, 0.1671], ["Ga", 0.5, 0.3333, 0.1671], ["Ga", 0.6667, 0.6667, 0.1671], ["Ga", 0.8333, 1.0, 0.1671], ["Ga", 0.6667, 0.1667, 0.1671], ["Ga", 0.8333, 0.5, 0.1671], ["Ga", 0.0, 0.8333, 0.1671], ["Ga", 1.0, 0.3333, 0.1671], ["N", 0.0, 0.5, 0.1809], ["N", 0.1667, 0.8333, 0.1809], ["N", 0.0, 0.0, 0.1809], ["N", 0.1667, 0.3333, 0.1809], ["N", 0.3333, 0.6667, 0.1809], ["N", 0.3333, 0.1667, 0.1809], ["N", 0.5, 0.5, 0.1809], ["N", 0.6667, 0.8333, 0.1809], ["N", 0.5, 0.0, 0.1809], ["N", 0.6667, 0.3333, 0.1809], ["N", 0.8333, 0.6667, 0.1809], ["N", 0.8333, 0.1667, 0.1809], ["Ga", 0.0, 0.5, 0.2229], ["Ga", 0.1667, 0.8333, 0.2229], ["Ga", 0.0, 0.0, 0.2229], ["Ga", 0.1667, 0.3333, 0.2229], ["Ga", 0.3333, 0.6667, 0.2229], ["Ga", 0.3333, 0.1667, 0.2229], ["Ga", 0.5, 0.5, 0.2229], ["Ga", 0.6667, 0.8333, 0.2229], ["Ga", 0.5, 0.0, 0.2229], ["Ga", 0.6667, 0.3333, 0.2229], ["Ga", 0.8333, 0.6667, 0.2229], ["Ga", 0.8333, 0.1667, 0.2229], ["N", 0.1667, 0.6667, 0.2366], ["N", 0.3333, 1.0, 0.2366], ["N", 0.1667, 0.1667, 0.2366], ["N", 0.3333, 0.5, 0.2366], ["N", 0.5, 0.8333, 0.2366], ["N", 0.5, 0.3333, 0.2366], ["N", 0.6667, 0.6667, 0.2366], ["N", 0.8333, 1.0, 0.2366], ["N", 0.6667, 0.1667, 0.2366], ["N", 0.8333, 0.5, 0.2366], ["N", 0.0, 0.8333, 0.2366], ["N", 1.0, 0.3333, 0.2366], ["H", 0.3333, 1.0, 0.2585], ["H", 0.1667, 0.1667, 0.2585], ["H", 0.3333, 0.5, 0.2585], ["H", 0.5, 0.8333, 0.2585], ["H", 0.6667, 0.6667, 0.2585], ["H", 0.6667, 0.1667, 0.2585], ["H", 0.8333, 0.5, 0.2585], ["H", 0.0, 0.8333, 0.2585], ["H", 1.0, 0.3333, 0.2585], ["O", 0.6091, 0.9684, 0.9084], ["La", 0.7982, 0.3185, 0.6713], ["Ti", 0.1817, 0.4136, 0.7163], ["La", 0.5585, 0.9407, 0.7783], ["N", 0.6271, 0.8301, 0.8584], ["O", 0.1791, 0.551, 0.738], ["O", 0.1008, 0.9614, 0.7324], ["O", 0.2971, 0.3632, 0.7392], ["O", 0.8744, 0.7357, 0.7606], ["O", 0.45, 0.4055, 0.8795], ["Ti", 0.1567, 0.4872, 0.658], ["Ti", 0.173, 0.6352, 0.9369], ["Ti", 0.0638, 0.8572, 0.8334], ["N", 0.3257, 0.8245, 0.9175], ["N", 0.0038, 0.6785, 0.8201], ["N", 0.3432, 0.1374, 0.9588], ["O", 0.9212, 0.4897, 0.7742], ["O", 0.5558, 0.0977, 0.6828], ["O", 0.8278, 0.1771, 0.6404], ["La", 0.9465, 0.9744, 0.7768], ["N", 0.2716, 0.4502, 0.7976], ["O", 0.7657, 0.9226, 0.7434], ["O", 0.2199, 0.1698, 0.7757], ["O", 0.833, 0.3798, 0.9102], ["O", 0.0014, 0.5093, 0.9601], ["La", 0.0444, 0.5859, 0.8715], ["O", 0.3602, 0.154, 0.6427], ["O", 0.6376, 0.8362, 0.6428], ["N", 0.3217, 0.5388, 0.6921], ["N", 0.5151, 0.8224, 0.6936], ["N", 0.9948, 0.0203, 0.6453], ["La", 0.3362, 0.4931, 0.8457], ["O", 0.5018, 0.9763, 0.6369], ["O", 0.5339, 0.5303, 0.9602], ["N", 0.0612, 0.8183, 0.873], ["Ti", 0.2249, 0.1521, 0.7302], ["O", 0.1853, 0.225, 0.9115], ["N", 0.9221, 0.9125, 0.8328], ["La", 0.6431, 0.3256, 0.7508], ["O", 0.4335, 0.0828, 0.7807], ["O", 0.5366, 0.7007, 0.9155], ["N", 0.7262, 0.4548, 0.8483], ["O", 0.9892, 0.2033, 0.7458], ["Ti", 0.3057, 0.0872, 0.8007], ["O", 0.0144, 0.0103, 0.9617], ["Ti", 0.3469, 0.3683, 0.7782], ["La", 0.2937, 0.1525, 0.8763], ["La", 0.6256, 0.1726, 0.9324], ["O", 0.0016, 0.4976, 0.6424], ["O", 0.0049, 0.6613, 0.9185], ["La", 0.4479, 0.3559, 0.6776], ["O", 0.8287, 0.671, 0.9602], ["N", 0.1536, 0.1751, 0.6944], ["O", 0.1315, 0.9228, 0.7926], ["O", 0.477, 0.9683, 0.9618], ["O", 0.9097, 0.1477, 0.8114], ["O", 0.8199, 0.1732, 0.958], ["Ti", 0.3687, 0.999, 0.6548], ["O", 0.3551, 0.8592, 0.7399], ["Ti", 0.7124, 0.7809, 0.8309], ["N", 0.6718, 0.1268, 0.7419], ["Ti", 0.9675, 0.1029, 0.8445], ["Ti", 0.6974, 0.7026, 0.9382], ["N", 0.1596, 0.5081, 0.91], ["Ti", 0.2959, 0.9424, 0.9436], ["Ti", 0.374, 0.7118, 0.7226], ["N", 0.5034, 0.5349, 0.6455], ["O", 0.2727, 0.0003, 0.8377], ["O", 0.6812, 0.3422, 0.8005], ["O", 0.1666, 0.8076, 0.9644], ["N", 0.3335, 0.6551, 0.9584], ["Ti", 0.8706, 0.4961, 0.8131], ["La", 0.4261, 0.8789, 0.8653], ["O", 0.3996, 0.2823, 0.8186], ["Ti", 0.5825, 0.4227, 0.8175], ["La", 0.036, 0.3577, 0.7836], ["Ti", 0.1782, 0.1336, 0.9458], ["O", 0.2893, 0.9377, 0.6905], ["O", 0.0353, 0.3706, 0.69], ["La", 0.9873, 0.2707, 0.923], ["O", 0.4729, 0.703, 0.7508], ["N", 0.1423, 0.3308, 0.6414], ["La", 0.3606, 0.4692, 0.9274], ["O", 0.6624, 0.3563, 0.6428], ["O", 0.7071, 0.3705, 0.962], ["Ti", 0.4454, 0.0325, 0.7166], ["N", 0.3125, 0.6492, 0.6408], ["O", 0.55, 0.4636, 0.777], ["N", 0.5459, 0.2145, 0.8854], ["N", 0.8276, 0.8307, 0.91], ["Ti", 0.4618, 0.6668, 0.6614], ["O", 0.1519, 0.2261, 0.8499], ["O", 0.6394, 0.473, 0.7132], ["Ti", 0.6377, 0.9686, 0.6695], ["Ti", 0.8378, 0.5075, 0.9376], ["Ti", 0.8128, 0.0913, 0.7282], ["La", 0.0753, 0.7336, 0.7632], ["Ti", 0.0006, 0.8242, 0.9084], ["O", 0.6555, 0.8245, 0.9608], ["Ti", 0.4812, 0.8096, 0.9379], ["O", 0.9473, 0.4051, 0.8309], ["O", 0.1894, 0.8696, 0.6407], ["O", 0.7025, 0.532, 0.9151], ["Ti", 0.7336, 0.9218, 0.8906], ["Ti", 0.0091, 0.1705, 0.6651], ["O", 0.6906, 0.835, 0.7964], ["La", 0.0683, 0.926, 0.6808], ["O", 0.2703, 0.6595, 0.8525], ["O", 0.5831, 0.5845, 0.829], ["N", 0.8648, 0.1076, 0.8769], ["O", 0.1761, 0.9845, 0.9191], ["La", 0.6592, 0.6634, 0.7422], ["N", 0.8147, 0.0766, 0.6884], ["O", 0.56, 0.0156, 0.8263], ["La", 0.7196, 0.2072, 0.8482], ["N", 0.407, 0.1732, 0.7234], ["O", 0.1783, 0.3052, 0.9613], ["Ti", 0.6209, 0.4098, 0.883]]}, "definitions": "The barrier for holes is the channel's valence edge less the insulator's, and that for electrons is the insulator's conduction edge less the channel's. By our own rule, the glass's valence edge passes over one filled level for every 20 anions, which in oxides usually puts it 0.2 to 0.7 eV under the highest, and with nitrogen can put it further. Its conduction edge passes over up to as many empty levels that are spread over fewer than ten atoms.", "run_times": ["r²SCAN and HSE06 on the channel's crystal (4 atoms): 11 s on 16 vCPUs (Intel Xeon).", "melt, quench and vibrations of the glass with PET-MAD, 6 runs (103 atoms): 1,806 to 2,824 s each on 4 vCPUs (AMD EPYC).", "r²SCAN relaxation of the glass in the DFT code, 6 runs (103 atoms): 212 to 596 s each on 16 vCPUs (AMD EPYC, Intel Xeon).", "levels of the glass in the DFT code, once with HSE06 and twice with dielectric-dependent PBE0, 6 runs (103 atoms): 296 to 743 s each on 16 vCPUs (AMD EPYC, Intel Xeon).", "melt and quench of the insulator on the channel with PET-MAD, 10 runs (286 atoms): 671 to 1,709 s each on 16 vCPUs (AMD EPYC, Intel Xeon).", "r²SCAN relaxation of the stack in the DFT code, 10 runs (376 atoms): 395 to 1,137 s each on 16 vCPUs (AMD EPYC, Intel Xeon)."]}